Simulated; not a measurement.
{"property": "XPS core-level shifts at a defect", "host": "wurtzite GaN", "formula": "GaN", "space_group": "P6_3mc", "defect": "O on a site of N next to Sc on a site of Ga", "symbol": "O_N–Sc_Ga(+1)", "charge": 1, "series": ["Core-level shifts of O in wurtzite GaN", "Core-level shifts of Sc in wurtzite GaN", "Core-level shifts of the host's atoms around a guest on a site of N next to Sc on a site of Ga in wurtzite GaN"], "method": "Every value is calculated by DFT, and not measured, in the plane-wave PAW program VASP 6.6.1. The cell has 156 sites, on a lattice from r²SCAN in our DFT code, with one mean-value k-point, a cutoff of 410 eV, a finer grid for the density than usual and the PAW files Ga_d_GW, N, O and Sc_sv. The start is the lowest state of this charge in an earlier search of many sites, shapes and spins, in r²SCAN and HSE06. Its relaxation is in the meta-GGA r²SCAN, as a closed shell. That state's bonds, charges and core levels are used to choose at most three atoms, within 5.5 Å of the defect. On that structure, r²SCAN, the screened hybrid HSE06 and the GGA PBEsol give each one's binding energy as the difference of two total energies (ΔSCF), without and with a whole core hole. Its electron leaves the cell, the valence electrons relax, and the atoms and the other core electrons are held. The hole has no spin, and there is no spin–orbit coupling. Such an energy holds a constant of the PAW file, so only its shift is given, from a reference in the same supercell. Our own code aligns each cell with the perfect one by its far atoms' core levels, and takes out the potential of a charged defect's images, as Kumagai and Oba's point charges (Phys. Rev. B 89, 195205) in the crystal's calculated static permittivity. Bader charges are from critic2, with the smooth valence density summed in the whole density's basins, so they can differ from all-electron ones. The warm-ups start from neutral atoms' density, which in a charged cell draws a harmless warning from VASP's mixer (BRMIX).", "definitions": "A positive shift is to a higher binding energy. It's that between two peaks of one sample, with one Fermi level, in the limit of few defects. A defect that moves the Fermi level also moves all the peaks together, which isn't counted. A charged defect's own potential is counted, with no screening by free carriers or by a nearby defect of the other sign. The initial-state part is from the Kohn–Sham core level in the ground state, and the screening part is the rest, which is negative where the electrons screen the hole better than at the reference. The final state is the one that an SCF with a closed shell reached, and there are no satellites, widths or intensities. Few atoms lie beside a dilute defect, so a shift doesn't show that its peak could be seen. A small v is a vacancy.", "lab_check": "This method missed its lab check, whose mark was a mean miss of 25%. On 36 shifts of a host's atom with one or two known bonds changed, r²SCAN's mean miss was 0.63 eV, or 56% of the measured shifts' mean size (59% in HSE06 and 52% in PBEsol). Of the 34 that were measured at 0.3 eV or more, it gave 33 the right sign and 1 almost no shift, but it gave the smaller shift of Si–H in silicon the wrong sign. All are lines of O, C, Si, Ge or As, so no metal's line was checked, and none was measured at a lone defect in a bulk crystal. They are of the same bond at a surface, at an interface or in a film, where its strain, screening and charge differ. Our shift was too large in 13 of the 14 where our defect was charged (mostly O–H), and too small in 15 of the 22 where it was neutral. On 6 shifts between two forms of a guest, mostly in heavily doped or implanted samples, r²SCAN's mean miss was 2.55 eV (89%), with every sign right. Most of that miss is from two shifts in SiO₂ between forms of opposite charge, which it made about 2.5 times too large.", "known_error": "In our tests in r²SCAN, a cell about twice as large moved 35 shifts at 16 charged defects by a mean 0.02 eV (1.5% of their mean size) and at most 0.08, and 12 shifts at 6 neutral ones by a mean 0.04 eV (6%) and at most 0.15, at a deep defect in silicon. A cutoff of 600 eV with harder PAW files for the light elements moved 20 shifts by a mean 0.01 eV (0.7%). Like atoms' core levels in the perfect cells differ by up to 0.04 eV, and mostly by under 0.01, so a shift of under 0.1 eV means little. Searching 61 defects again, with three times the random moves, found a lower state at 7 of their 183 stable charges (4%).", "lines": [{"line": "O 1s", "atom": "O1", "which": "the defect's own O", "neighbours_in_r²SCAN": "3 Ga at 2.01 to 2.03 Å and 1 Sc at 2.08 Å", "Bader_charge_in_r²SCAN_e": -1.35, "against": "the line of O_N(+1) in the same crystal", "shift_eV": {"r²SCAN": -0.08, "HSE06": -0.05, "PBEsol": -0.09}, "agreement_between_methods": "The three methods agree that it's within 0.1 eV of zero. They span 0.04 eV.", "parts_in_r²SCAN_eV": {"initial_state": -0.21, "screening": 0.13}, "alignment_and_images_included_in_r²SCAN_eV": 0.0, "reference_sites_in_r²SCAN": [{"neighbours": "4 Ga at 2.03 to 2.04 Å", "Bader_charge_e": -1.32}]}, {"line": "Sc 2p", "atom": "Sc2", "which": "the defect's own Sc", "neighbours_in_r²SCAN": "3 N at 2.04 to 2.06 Å and 1 O at 2.08 Å", "Bader_charge_in_r²SCAN_e": 1.9, "against": "the line of Sc_Ga(0) in the same crystal", "shift_eV": {"r²SCAN": 0.9, "HSE06": 0.93, "PBEsol": 0.85}, "agreement_between_methods": "The three methods agree on the sign. They span 0.08 eV, or 9% of their mean size.", "parts_in_r²SCAN_eV": {"initial_state": 0.91, "screening": -0.01}, "alignment_and_images_included_in_r²SCAN_eV": 0.33, "reference_sites_in_r²SCAN": [{"neighbours": "4 N at 2.06 to 2.07 Å", "Bader_charge_e": 1.87}]}, {"line": "N 1s", "atom": "N8", "which": "the N whose bonds the defect changes most, or one of several such, which is on or near a site of its own, 2.1 Å from the nearest part of the defect", "neighbours_in_r²SCAN": "3 Ga at 1.94 to 1.95 Å and 1 Sc at 2.06 Å", "Bader_charge_in_r²SCAN_e": -1.66, "against": "the line of N in the perfect crystal", "shift_eV": {"r²SCAN": 0.06, "HSE06": 0.07, "PBEsol": 0.06}, "agreement_between_methods": "The three methods agree that it's within 0.1 eV of zero. They span 0.01 eV.", "parts_in_r²SCAN_eV": {"initial_state": 0.04, "screening": 0.02}, "alignment_and_images_included_in_r²SCAN_eV": 0.33, "reference_sites_in_r²SCAN": [{"neighbours": "4 Ga at 1.95 Å", "Bader_charge_e": -1.61}]}], "structure_in_r²SCAN": {"shape": "One O lies on a 4-fold site of N, with 3 Ga at 2.01 to 2.03 Å and 1 Sc at 2.08 Å. One Sc lies on a 4-fold site of Ga, with 3 N at 2.04 to 2.06 Å and 1 O at 2.08 Å. Those two atoms are 2.08 Å apart.", "largest_force_eV_per_Å": 0.03, "triplet_above_the_closed_shell_at_this_structure_and_k_point_eV": 3.13, "nearest_and_most_shifted_atoms": {"columns": "atom, x, y and z (Å from the defect's middle), Bader charge (e), and initial-state shift (eV; Ga 2p, N 1s, O 1s and Sc 2p) from its own site in the perfect crystal, or for one of the defect's own atoms from its reference", "rows": ["O1 -0.857 -0.493 -0.317 -1.35 -0.21", "Sc2 0.857 0.493 0.318 +1.90 +0.91", "Ga3 -2.423 0.538 0.397 +1.64 +0.85", "Ga4 -0.745 -2.366 0.399 +1.64 +0.85", "Ga5 -0.749 -0.431 -2.342 +1.64 +0.85", "N6 2.556 -0.460 -0.288 -1.66 -0.02", "N7 0.878 2.441 -0.288 -1.66 -0.02", "N8 0.876 0.504 2.375 -1.66 +0.04", "N9 -3.922 -0.426 -0.271 -1.61 +0.46", "N10 -2.329 -3.185 -0.269 -1.61 +0.46", "N11 -2.324 0.511 -2.853 -1.61 +0.49", "N12 -0.719 -2.268 -2.853 -1.61 +0.49", "N13 0.873 0.503 -2.794 -1.62 +0.65", "N14 -2.301 0.500 2.318 -1.61 +0.53", "N15 -0.717 -2.242 2.319 -1.61 +0.52", "N16 -2.291 2.336 -0.264 -1.61 +0.54", "N17 0.876 -3.150 -0.265 -1.61 +0.54"]}, "references": {"O_N(+1)": "One O lies on a 4-fold site of N, with 4 Ga at 2.03 to 2.04 Å.", "Sc_Ga(0)": "One Sc lies on a 4-fold site of Ga, with 4 N at 2.06 to 2.07 Å."}, "primitive_cell_Å": ["3.1839 0.0000 0.0000", "-1.5920 2.7574 0.0000", "0.0000 0.0000 5.1846"], "supercell_matrix": [[3, -1, 1], [-2, -3, 2], [1, -2, -2]], "nearest_image_Å": 12.6}, "run_times": ["r²SCAN relaxation in VASP, with core levels and a triplet's single point, 3 runs (156 atoms): 599 to 1,274 s each on 16 vCPUs (AMD EPYC, Intel Xeon).", "r²SCAN relaxation of the perfect cell in VASP, with core levels (156 atoms): 701 s on 16 vCPUs (AMD EPYC).", "r²SCAN single point in VASP, and its Bader charges in critic2, 4 runs (156 atoms): 527 to 967 s each on 16 vCPUs (AMD EPYC, Intel Xeon).", "r²SCAN single points without a core hole and with each, in VASP, from a semilocal warm-up, 4 runs (156 atoms): 970 to 3,024 s each on 16 vCPUs (AMD EPYC, Intel Xeon).", "HSE06 single point without a core hole, in VASP, from a semilocal warm-up, 4 runs (156 atoms): 2,141 to 3,052 s each on 16 vCPUs (AMD EPYC).", "HSE06 single point with a core hole, in VASP, from a semilocal warm-up, 6 runs (156 atoms): 1,786 to 3,737 s each on 16 vCPUs (AMD EPYC, Intel Xeon).", "PBEsol single points without a core hole and with each, in VASP, from a semilocal warm-up, 4 runs (156 atoms): 486 to 1,503 s each on 16 vCPUs (AMD EPYC, Intel Xeon).", "PBEsol single point without a core hole, in VASP, from a semilocal warm-up (156 atoms): 181 s on 16 vCPUs (Intel Xeon)."]}